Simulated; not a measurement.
{"formula": "YScPt2", "space_group": "P2_1/m", "property": "relaxed structure and formation energy", "method": {"name": "r²SCAN", "program": "our DFT code", "known_error": "On alloys and other crystals with few anions or none in our tests, it missed measured formation enthalpies by 0.05 eV per atom and volumes by 1.5% on average. Its competing phases and elements may have used any of our builds. Put on one zero, their energies agreed within 0.13 meV per atom in nine of ten, but about one magnetic run in fifty ended in another state."}, "notes": ["A learned potential took the relaxation's first steps, and DFT finished it. No distortion of lower symmetry was looked for, except any that an order of spins or orbitals brings, so the crystal may be unstable against one.", "The values with spin–orbit coupling rest on a further run, with no atom moved. All the others leave it out. In our tests on six compounds, our DFT code and VASP differed by 0.01 eV per atom on average in the coupling's effect on the formation energy.", "The hull is built from a list of measured and predicted phases of these elements, in the same method. Most of those were relaxed by a learned potential and then loosely by DFT, which in a few left the potential's cell as it was.", "In our tests the cohesive energies of 22 transition metals missed by 0.4 eV per atom on average, and a compound carries its elements' errors in proportion.", "The states at the Fermi level are averaged over about 0.1 eV.", "A label such as Pt1 counts that element's sites, in the structure's order.", "The formation energy is relative to hcp Y (ferromagnetic in r²SCAN, unlike the real metal; the moments lower that metal by about 40 meV per Y atom), hcp Sc (ferromagnetic in r²SCAN, unlike the real metal; the moments lower that metal by about 40 meV per Sc atom) and fcc Pt."], "structure": {"cell": {"a": 5.731, "b": 4.521, "c": 6.582, "beta": 111.54}, "sites": [["Y", "2e", 0.1739, 0.25, 0.3917], ["Sc", "2e", 0.633, 0.25, 0.8931], ["Pt", "2e", 0.1152, 0.25, 0.8918], ["Pt", "2e", 0.6363, 0.25, 0.2953]], "relaxed_in": "r²SCAN", "before_relaxation": {"source": "a calculated one from the Alexandria database", "space_group": "P2_1/m", "cell": {"a": 5.767, "b": 4.564, "c": 6.573, "beta": 111.37}, "sites": [["Y", "2e", 0.1717, 0.25, 0.3907], ["Sc", "2e", 0.6324, 0.25, 0.892], ["Pt", "2e", 0.1164, 0.25, 0.8915], ["Pt", "2e", 0.6358, 0.25, 0.2977]]}}, "values": {"formation_energy_eV_per_atom": -1.293, "energy_above_hull_meV_per_atom": 49, "cohesive_energy_eV_per_atom": 6.17, "band_gap_eV": 0.0, "states_at_fermi_level_per_eV_per_atom": 0.54, "unenhanced_sommerfeld_coefficient_mJ_per_K2_per_mol_of_atoms": 1.27, "density_g_per_cm3": 10.97, "volume_Å3_per_atom": 19.83, "magnetic_order": "none", "formation_energy_with_spin_orbit_eV_per_atom": -1.264, "band_gap_with_spin_orbit_eV": 0.0, "states_at_fermi_level_with_spin_orbit_per_eV_per_atom": 0.51, "dimensions_of_bonding": 3, "is_polar": false, "nearest_neighbours_Å": {"Sc–Pt": 2.64, "Y–Pt": 2.91}, "neighbours": {"Y": "8 Pt at 2.91 to 3.43 Å, 4 Sc (2 at 3.37, 1 at 3.38 and 1 at 3.59 Å) and 2 Y at 3.63 Å", "Sc": "7 Pt at 2.64 to 2.96 Å, 2 Sc at 3.31 Å and 4 Y (2 at 3.37, 1 at 3.38 and 1 at 3.59 Å)", "Pt1": "4 Sc (3 at 2.77 and 1 at 2.96 Å), 4 Y (2 at 3.01, 1 at 3.18 and 1 at 3.43 Å) and 5 Pt (2 at 3.15, 1 at 3.19 and 2 at 3.20 Å)", "Pt2": "3 Sc (1 at 2.64 and 2 at 2.76 Å), 4 Y (1 at 2.91, 1 at 2.94 and 2 at 2.98 Å) and 3 Pt (2 at 3.15 and 1 at 3.19 Å)"}, "lowest_mixture_of_other_formulas": [{"formula": "ScPt", "space_group": "Cmcm", "share_of_atoms": 0.5, "formation_energy_eV_per_atom": -1.32, "structure_is_from": "OQMD"}, {"formula": "YPt", "space_group": "Pnma", "share_of_atoms": 0.5, "formation_energy_eV_per_atom": -1.351, "structure_is_from": "the Materials Project"}], "energy_above_that_mixture_meV_per_atom": 42}, "notes_on_the_results": {"notes": ["The crystal lies 49 meV per atom above another structure of this formula, one from our own calculations in space group Cmcm. That structure has a formation energy of −1.342 eV per atom and 19.7 Å³ per atom, and is listed with 8 atoms in its primitive cell. On its own mesh of k-points, that structure's gap is zero in r²SCAN.", "The ScPt in the mixture lies 15 meV per atom below a measured form, which is in space group Pm-3m (COD 1523662).", "No lower state came from starting with parallel or opposed spins."]}, "run_times": {"relaxation_and_ground_state": ["The learned potential PET-MAD, first guess at the structure, which DFT may not use (8 atoms): 23 s on 4 vCPUs (AMD EPYC).", "Our DFT code, r²SCAN single point, 8 runs (8 atoms): from 12 s (60 k-points, spin-polarised) to 34 s (200 k-points, spin-polarised, light settings) on 4 vCPUs (AMD EPYC), summing to 2.3 min.", "Our DFT code, r²SCAN single point, 5 runs: from 9 s (8 atoms, 560 k-points) to 17 s (16 atoms, 120 k-points, spin-polarised, light settings) on 16 vCPUs (AMD EPYC), summing to 65 s.", "Our DFT code, r²SCAN relaxation (8 atoms, 252 k-points, 6 steps): 14 s on 16 vCPUs (AMD EPYC).", "Our DFT code, r²SCAN single point with band energies (8 atoms, 288 k-points, bands at 396 k-points): 12 s on 16 vCPUs (AMD EPYC).", "Our DFT code, r²SCAN single point with density of states (8 atoms, 150 k-points, 1,200-point k-mesh for the density of states): 10 s on 16 vCPUs (AMD EPYC).", "Our DFT code, r²SCAN+SOC single point with density of states (8 atoms, 150 k-points, 1,200-point k-mesh for the density of states): 40 s on 16 vCPUs (AMD EPYC).", "Together these used 48 vCPU-minutes."]}}